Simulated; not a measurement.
{"formula": "BaSe", "space_group": "Fm-3m", "property": "the optical frequencies, with the atoms that move in each", "method": {"name": "lattice dynamics at Γ, starting from the crystal as relaxed in r²SCAN0", "program": "our DFT code", "run_in": "r²SCAN0", "as_run": ["Our DFT code calculated the vibrations at Γ by perturbation theory in r²SCAN0, for the relaxed crystal."], "in_general": "The harmonic frequencies at the zone centre of the primitive cell are calculated in the ground state's own method and magnetic order, for a metal or an insulator. They leave out the longitudinal shift, anharmonicity and the rest of the zone, so they can't show that a crystal is stable. Against 15 or more crystals' measurements, r²SCAN's and HSE06's highest frequency was typically 2 or 3% off, more if soft. Our DFT code gives the force constants, or VASP the forces on displaced atoms, from which our own scripts take them. The scripts impose the crystal's symmetry and the acoustic sum rule, and find the modes."}, "notes": ["Our DFT code calculated the vibrations at Γ by perturbation theory in r²SCAN0, for the relaxed crystal."], "values": {"lowest_optical_vibration_at_Γ_in_cm⁻¹": 109, "highest_vibration_at_Γ_without_the_longitudinal_shift_in_cm⁻¹": 109}, "structure": {"cell": {"a": 6.637}, "sites": [["Ba", "4a", 0, 0, 0], ["Se", "4b", 0.5, 0.5, 0.5]], "relaxed_in": "r²SCAN0", "starting_structure": "a measured one from the Crystallography Open Database"}, "notes_on_the_results": {"notes": ["Optical vibrations at Γ in cm⁻¹: 109 (×3). Its kinetic energy is 63% Se and 37% Ba. In a polar crystal these are the transverse frequencies.", "Each element's frequency in cm⁻¹, if one of its atoms moved in every primitive cell, all in step, with the other atoms held, as a root mean square over sites and directions: Ba 66 and Se 87. The root mean square of all the frequencies at Γ, with the three acoustic ones as zero, is 77 cm⁻¹."]}, "run_times": {"this_calculation": ["Our DFT code, r²SCAN0 DFPT Γ-point phonons with their ground state (2 atoms, 6×6×6 k-mesh): 30 s on 16 vCPUs (Intel Xeon)."]}}